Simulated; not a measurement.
{"formula": "Pt5Se4", "space_group": "P2_1/c", "property": "relaxed structure and ground state", "method": {"name": "r²SCAN0", "program": "dft", "in_general": "The crystal is relaxed with density functional theory in a plane-wave PAW code, using r²SCAN0, a hybrid of r²SCAN with a quarter of exact exchange, with spin. DFT starts from a learned potential's guess (PET-MAD or PET-OMat) where that lies near the starting structure, and from the starting structure too where the guess goes far. A few collinear magnetic orders are tried wherever a moment survives, and the relaxation keeps the starting symmetry unless such an order lowers it. All this is at 0 K, for perfectly ordered crystals, without zero-point energy, spin–orbit coupling, a Hubbard U or long-range dispersion forces. Here r²SCAN relaxes each crystal first and searches its magnetic orders. r²SCAN0 then relaxes it again on a coarser k-mesh, and its energy is corrected to the usual mesh by the change that r²SCAN shows between the two. In HSE06, where we tested it, that leaves an error of about 2 meV per atom in an insulator, and up to 20 in a metal. Where both functionals give a crystal no moments and a gap of over 0.15 eV, and r²SCAN shows that the coarser mesh displaces its structure, that is corrected in the same way."}, "notes": ["r²SCAN0 began from r²SCAN's result, and ran on a coarser k-mesh. Its energy is corrected to the usual mesh by the change that r²SCAN shows between the two, which in a metal leaves it uncertain by 5 to 20 meV per atom."], "caution": "Some of these results are doubtful; see the notes after them.", "structure": {"cell": {"a": 6.578, "b": 4.601, "c": 11.131, "beta": 101.89}, "sites": [["Pt", "2a", 0, 0, 0], ["Pt", "4e", 0.2232, 0.1605, 0.6732], ["Pt", "4e", 0.3316, 0.6694, 0.0026], ["Se", "4e", 0.0888, 0.1344, 0.3625], ["Se", "4e", 0.4852, 0.5434, 0.3558]], "relaxed_in": "r²SCAN0", "starting_structure": "a measured one from the Crystallography Open Database", "before_relaxation": {"space_group": "P2_1/c", "cell": {"a": 6.577, "b": 4.61, "c": 11.122, "beta": 101.59}, "sites": [["Pt", "2a", 0, 0, 0], ["Pt", "4e", 0.223, 0.163, 0.674], ["Pt", "4e", 0.331, 0.67, 0.003], ["Se", "4e", 0.089, 0.132, 0.364], ["Se", "4e", 0.491, 0.532, 0.359]]}}, "values": {"volume_Å3_per_atom": 18.31, "density_g_per_cm3": 13.01, "band_gap_eV": 0.0, "magnetic_order": "none"}, "measured": ["Measured at an unlisted temperature: a = 6.577 Å, b = 4.610 Å, c = 11.122 Å and β = 101.59° (Matković and Schubert, Journal of the Less Common Metals, 1977; COD 9012387). The relaxed volume is 0.2% smaller. In the measured cell, the relaxed fractional coordinates put every atom within 0.07 Å of its measured place."], "notes_on_the_results": {"notes": ["Relaxed Pt₅Se₄: space group P2_1/c, 18 atoms in the primitive cell, 18.31 Å³ per atom, 13.01 g/cm³", "Neighbours: Pt1 has 2 Se at 2.43 Å and 4 Pt (2 at 2.65 and 2 at 2.67 Å). Pt2 has 4 Se at 2.42 to 2.62 Å and 2 Pt at 2.64 and 2.67 Å [PtSe₄, with angles of 77 to 163°; 1 more Se at 3.39 Å]. Pt3 has 3 Se (1 at 2.43 and 2 at 2.47 Å) and 3 Pt (1 at 2.64, 1 at 2.65 and 1 at 2.72 Å). Se1 has 4 Pt (1 at 2.42, 2 at 2.43 and 1 at 2.62 Å). Se2 has 4 Pt (1 at 2.43, 2 at 2.47 and 1 at 2.56 Å).", "Formation energy: −0.522 eV per atom, from fcc Pt (space group Fm-3m; taken without spin, since in our test a weakly magnetic state that lay 0.09 eV per atom lower on a coarse k-mesh couldn't be kept through a relaxation) and trigonal Se (space group P3_121).", "Magnetism: no moments. No lower state with moments came from a search in r²SCAN, or from a start with high spins in r²SCAN0. r²SCAN0 wasn't started with opposed spins, with which it often opens a gap in a salt whose d levels are partly filled. So such a state may lie lower.", "r²SCAN had relaxed the crystal to 18.78 Å³ per atom.", "Band gap (r²SCAN0): none, so it is a metal."], "on_the_method": {"caveats": ["Formation energy: −0.522 eV per atom, from fcc Pt (space group Fm-3m; taken without spin, since in our test a weakly magnetic state that lay 0.09 eV per atom lower on a coarse k-mesh couldn't be kept through a relaxation) and trigonal Se (space group P3_121)."]}}, "run_times": {"this_calculation": ["r²SCAN single point, 5 runs (18 atoms): from 10 s (36 k-points) to 2.2 min (288 k-points) on 4 vCPUs, summing to 5.5 min.", "r²SCAN single point, 2 runs (18 atoms): 14 s (108 k-points, light settings) and 15 s (288 k-points) on 16 vCPUs.", "r²SCAN relaxation (18 atoms, 120 k-points, 6 steps): 19 s on 16 vCPUs (AMD EPYC).", "r²SCAN+U single point (18 atoms, 32 k-points, spin-polarised): 25 s on 4 vCPUs (AMD EPYC).", "r²SCAN+U single point, 4 runs (18 atoms): from 13 s (108 k-points, spin-polarised, light settings) to 27 s (288 k-points) on 16 vCPUs, summing to 81 s.", "r²SCAN0 single point, 2 runs (18 atoms, 36 k-points): 4.3 to 11 min each on 16 vCPUs.", "r²SCAN0 single point, 2 runs (18 atoms, 36 k-points, spin-polarised): 5.7 to 7.2 min each on 32 vCPUs (Intel Xeon).", "PBEsol+U single point (18 atoms, 8 k-points, spin-polarised): 8 s on 4 vCPUs (AMD EPYC).", "r²SCAN0 relaxation (18 atoms, 36 k-points, 6 steps): 14 min on 16 vCPUs (AMD EPYC).", "Together these used 16 vCPU-hours."]}}